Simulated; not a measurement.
{"formula": "SrCaPt2Zn2", "space_group": "P-3m1", "property": "plasma frequency and Fermi velocity", "method": {"name": "r²SCAN", "program": "The DFT code and BoltzTraP2 26.3.1", "known_error": "In our tests on 28 metals, its plasma frequencies missed the measured ones by 13% in the median and were mostly too high, most of all in the magnets Fe and FeSn, at 1.7 and 2.6 times the measured."}, "notes": ["BoltzTraP2 interpolated the bands from 493 irreducible k-points. The sums over the Fermi surface are at 300 K, without spin–orbit coupling. The plasma frequency is Drude's, unscreened. All electrons are taken to have one mean free path λ, which isn't calculated. Correlations that make electrons heavier are left out."], "values": {"plasma_frequency_eV": 5.02, "rms_fermi_velocity_1e5_m_per_s": 7.94, "resistivity_times_mean_free_path_1e-16_ohm_m2": 16.3, "lowest_plasma_frequency_eV": 3.07, "highest_plasma_frequency_eV": 5.76, "resistivity_times_mean_free_path_along_best_axis_1e-16_ohm_m2": 13.1, "resistivity_times_mean_free_path_along_worst_axis_1e-16_ohm_m2": 32.2}, "structure": {"cell": {"a": 4.36, "c": 8.015}, "sites": [["Sr", "1a", 0, 0, 0], ["Ca", "1b", 0, 0, 0.5], ["Pt", "2d", "1/3", "2/3", 0.2707], ["Zn", "2d", "1/3", "2/3", 0.7251]], "relaxed_in": "r²SCAN", "starting_structure": "a calculated one from the Alexandria database"}, "ground_state": {"method": "r²SCAN", "program": "dft", "energy_above_hull_meV_per_atom": 26, "magnetic_order": "none"}, "notes_on_the_results": {"notes": ["The plasma frequency is 5.76 eV in the ab plane and 3.07 along c, with a root mean square of 5.02. On their own k-mesh, these sums have 0.34 states per eV and atom at the Fermi level.", "The resistivity times λ is 13.1 × 10⁻¹⁶ Ω m² in the ab plane and 32.2 along c, with a harmonic mean of 16.3."]}, "run_times": {"this_property": ["r²SCAN single point with band energies, 2 runs (6 atoms, 405 k-points): 14 s (bands at 76 k-points) and 16 s (bands at 192 k-points) on 4 vCPUs (AMD EPYC).", "r²SCAN single point with band energies, 3 runs (6 atoms, 405 k-points): from 9 s to 11 s (both of those: bands at 320 k-points) on 16 vCPUs (AMD EPYC), summing to 30 s.", "BoltzTraP2, band interpolation and Boltzmann transport, 3 runs (6 atoms): from 11 s (4 bands, 76 irreducible k-points) to 12 s (5 bands, 493 irreducible k-points) on 4 vCPUs (Intel Xeon), summing to 34 s.", "Together these used 12 vCPU-minutes."]}}